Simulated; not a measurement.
{"formula": "Ca4ScAg5", "space_group": "P4/mmm", "property": "electric field gradients and quadrupole couplings", "method": {"name": "r²SCAN", "program": "dft", "known_error": "In our tests on 74 crystals, 83 quadrupole couplings of various elements lay typically 10% from the measured ones, and within 25% four times in five, though small ones can be far off."}, "notes": ["The gradients are for atoms at rest. Vzz is the tensor's principal value of largest size. A coupling is the size of eQVzz/h, for the isotope's tabulated quadrupole moment Q (Stone, IAEA, INDC(NDS)-0833, 2021). A site's number counts its element's sites in the structure's order."], "caution": "Some of these results are doubtful; see the notes after them.", "structure": {"cell": {"a": 3.6, "c": 18.425}, "sites": [["Ca", "2g", 0, 0, 0.1909], ["Ca", "2g", 0, 0, 0.3974], ["Sc", "1a", 0, 0, 0], ["Ag", "1d", 0.5, 0.5, 0.5], ["Ag", "2h", 0.5, 0.5, 0.0814], ["Ag", "2h", 0.5, 0.5, 0.2956]], "relaxed_in": "r²SCAN", "starting_structure": "a calculated one from the Alexandria database"}, "values": {"sites": {"Ca1": {"Vzz_1e21_V_per_m2": -0.98, "asymmetry": 0.0, "isotope": "43Ca", "quadrupole_coupling_size_MHz": 0.962, "highest_NQR_line_MHz": 0.206}, "Ca2": {"Vzz_1e21_V_per_m2": -0.32, "asymmetry": 0.0, "isotope": "43Ca", "quadrupole_coupling_size_MHz": 0.317, "highest_NQR_line_MHz": 0.068}, "Sc": {"Vzz_1e21_V_per_m2": 1.46, "asymmetry": 0.0, "Vzz_axis": "along c", "isotope": "45Sc", "quadrupole_coupling_size_MHz": 7.77, "highest_NQR_line_MHz": 1.66}, "Ag1": {"Vzz_1e21_V_per_m2": null}, "Ag2": {"Vzz_1e21_V_per_m2": -1.72, "asymmetry": 0.0}, "Ag3": {"Vzz_1e21_V_per_m2": null}}}, "ground_state": {"method": "r²SCAN", "program": "dft", "energy_above_hull_meV_per_atom": 33, "magnetic_order": "none"}, "notes_on_the_results": {"notes": ["In 10²¹ V/m², Vzz comes out as −0.9 (asymmetry 0.00) at Ag1 and +0.3 (asymmetry 0.00) at Ag3. That isn't given as a value, since it changes much with the k-points.", "At Sc, a coarser mesh of k-points changes the gradient by 7%.", "At Ca1, Ca2 and Ag2, a coarser mesh of k-points may change the gradient by up to a quarter, or by 0.04 × 10²¹ V/m² where it is small."]}, "run_times": {"this_property": ["r²SCAN single point with electric field gradients, 2 runs (10 atoms): 8 s (784 k-points) and 29 s (1,734 k-points) on 16 vCPUs."]}}